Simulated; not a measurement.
{"formula": "Na3GaCr2O6", "space_group": "C2/m", "property": "refractive index and optical absorption", "method": {"name": "r²SCAN+U by independent particles, moved to HSE06's gap, without excitons, local fields, phonons or spin–orbit coupling", "program": "dft", "known_error": "We have no test on magnets, and in our tests on 54 other crystals with direct gaps over 1.2 eV, it missed the refractive index measured below the gap by 3% on average."}, "notes": ["In a magnet one shift for all transitions is crude, and those within an ion's own shell, which colour many such crystals, are missing.", "The onsets share the error of HSE06's gap. In our tests on 44 magnetic insulators of 3d metals, HSE06 missed the measured gap, mostly an edge of absorption, by 0.7 eV on average, and was usually too wide.", "Coordinates of k are in the reciprocal axes of the conventional cell.", "The remaining notes are on the crystal's structure and ground state.", "In our tests on oxides, the gap in r²SCAN with a U missed measured ones by 0.5 eV on average, and was about as often too wide as too narrow.", "r²SCAN+U can choose the wrong magnetic order, or give one to a crystal that really has none."], "structure": {"cell": {"a": 5.161, "b": 8.939, "c": 5.573, "beta": 107.98}, "sites": [["Na", "2a", 0, 0, 0], ["Na", "4g", 0, 0.3331, 0], ["Ga", "2d", 0, 0.5, 0.5], ["Cr", "4h", 0, 0.1667, 0.5], ["O", "4i", 0.234, 0, 0.6987], ["O", "8j", 0.2323, 0.3339, 0.6987]], "relaxed_in": "r²SCAN+U (U = 1 eV on Cr)", "starting_structure": "a calculated one from the Alexandria database"}, "values": {"refractive_index_at_long_wavelengths": 1.88, "electronic_permittivity": 3.54, "refractive_index_at_589_nm": 1.91, "refractive_index_at_589_nm_by_polarisation": {"perpendicular to the ab plane": 1.82, "along a": 1.96, "along b": 1.96}, "birefringence_at_long_wavelengths": 0.123, "birefringence_at_589_nm": 0.134, "abbe_number": 39, "onset_of_direct_absorption_at_1_per_μm_eV": 5.35, "onset_above_band_gap_eV": 0.08, "onset_of_direct_absorption_at_10_per_μm_eV": 5.51, "direct_absorption_at_589_nm_per_μm": 0, "efficiency_of_an_ideal_solar_cell_0.5_μm_thick_by_direct_absorption_percent": 0.0}, "ground_state": {"method": "r²SCAN+U", "program": "dft", "energy_above_hull_meV_per_atom": 7, "magnetic_order": "antiferromagnetic"}, "notes_on_the_results": {"notes": ["Every transition is moved up by 1.49 eV, which makes the least direct gap 5.31 eV, as in HSE06. The band gap in HSE06 is 5.27 eV, and without phonons nothing is absorbed between the two.", "The transition across r²SCAN+U's least direct gap, at a point near k = (0.5, 0, −0.5), is forbidden or nearly so: its Kane energy 2|p|²/m is under 0.01 eV. The first transition at that point whose mean Kane energy is 1 eV or more lies 2.49 eV higher.", "The polarisations' onsets lie close together: their spread, from where one reaches 1 per μm to where all do, is 0.08 eV.", "Up to 12 eV, the mean ε₂, smoothed by 0.1 eV, has 5 peaks, of which the lowest in energy and the most prominent are 0.72 at 5.6 eV, 5.5 at 6.9 eV, 7.0 at 7.9 eV and 6.3 at 8.5 eV."]}, "run_times": {"this_property": ["HSE06 single point with band energies (12 atoms, 45 k-points, bands at 10 k-points, spin-polarised): 76 s on 16 vCPUs (Intel Xeon).", "r²SCAN+U single point with independent-particle optics (12 atoms, 7×7×7 k-mesh, 93 bands, k·p interpolation between the k-points, spin-polarised): 72 s on 16 vCPUs (Intel Xeon).", "r²SCAN+U single point with independent-particle optics (12 atoms, 7×7×7 k-mesh, 1 k-point for the optics, 30 empty bands, spin-polarised): 42 s on 16 vCPUs (AMD EPYC).", "Together these used 51 vCPU-minutes."]}}